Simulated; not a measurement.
{"formula": "AgZn2GaSe4", "space_group": "Pm", "property": "Seebeck coefficient against doping and temperature", "of": {"carriers": "holes"}, "method": {"name": "Boltzmann equation at a constant relaxation time, on HSE06's bands with spin–orbit coupling, as our own script fitted them to its levels and r²SCAN's", "program": "The DFT code and BoltzTraP2 26.3.1", "known_error": "In our tests on five undoped semimetals at 300 K, it had the wrong sign in two, and missed the measured coefficients by 8 to 79 μV/K, while it gave another, Fe₂VAl, a false gap of about 1 eV. In later tests with the DFT code on ScAs and WSi₂, whose bands overlap by over 1 eV, it had the right signs, and missed their small coefficients by up to 7 μV/K. In our tests on 16 doped crystals with gaps under 1 eV in r²SCAN, it missed 66 measured coefficients by 20 μV/K in the median, and nine in ten by under 70."}, "notes": ["BoltzTraP2 interpolated the bands from 297 k-points that symmetry leaves distinct, and misses further points near the edges by about 1 meV.", "The undoped values hang on the gap, and the coefficient above all on the assumption that electrons and holes have the same relaxation time. At 300 and 600 K they hold only for a perfect crystal, since a real one's defects can outnumber so few carriers. At 300 K the coefficient can be tens of μV/K off, since the sums count no state over 18 kT from the Fermi level.", "Each mass is that of one parabolic band with as many holes and the same conductivity or Seebeck coefficient. Those are of the holes alone, and count the undoped crystal's own among them.", "The values without an axis are for grains of all orientations side by side. In so low a symmetry the axes are the conductivity's principal ones, which are found anew at each doping and temperature.", "While one sign of carrier conducts, the coefficient depends on how the relaxation time changes with energy, and not on its length. The second set of values has scattering in proportion to the density of states, which in doped crystals missed measurements by more, nearly always falling short, and sometimes had the wrong sign.", "The highest power factor is sought among the dopings of 10¹⁷ to 10²¹ per cm³ that give the coefficient the carriers' own sign, and leave the Fermi level within 0.5 eV of the gap.", "Doping only moves the Fermi level in the static crystal's bands, which is crude at 10²¹ per cm³. Phonon drag and polarons are left out, and whether the crystal can be so doped or so heated isn't calculated.", "The remaining notes are on the crystal's structure and ground state.", "r²SCAN puts Cu's and Ag's filled d levels too high, so such a compound's gap is typically 0.6 to 1.1 eV too narrow, and can close."], "caution": "Some of these results are doubtful; see the notes after them.", "structure": {"cell": {"a": 6.748, "b": 4, "c": 7.11, "beta": 89.78}, "sites": [["Ag", "1a", 0, 0, 0], ["Zn", "1a", 0.4991, 0, 0.3402], ["Zn", "1b", 0.0354, 0.5, 0.4972], ["Ga", "1b", 0.4967, 0.5, 0.8173], ["Se", "1a", 0.1427, 0, 0.3367], ["Se", "1a", 0.6165, 0, 0.9944], ["Se", "1b", 0.1497, 0.5, 0.8144], ["Se", "1b", 0.6512, 0.5, 0.4992]], "relaxed_in": "r²SCAN", "starting_structure": "a calculated one from the Materials Project"}, "values": {"net_doping_per_cm3": [1e+18, 1e+19, 1e+20, 1e+21], "seebeck_coefficient_microvolt_per_K": {"300 K": [448, 257, 106, 30], "600 K": [523, 366, 187, 63], "900 K": [-73, 386, 242, 93]}, "seebeck_coefficient_with_scattering_by_density_of_states_microvolt_per_K": {"300 K": [372, 185, 49, 17], "600 K": [111, 279, 112, 31], "900 K": [-340, -31, 158, 50]}, "seebeck_coefficient_by_axis_microvolt_per_K": {"best conducting": {"300 K": [444, 253, 103, 31], "600 K": [538, 362, 185, 60], "900 K": [88, 404, 239, 87]}, "second": {"300 K": [459, 268, 116, 30], "600 K": [484, 378, 198, 80], "900 K": [-236, 351, 261, 126]}, "third": {"300 K": [466, 274, 114, 29], "600 K": [465, 372, 189, 54], "900 K": [-251, 318, 237, 76]}}, "conductivity_over_relaxation_time_1e18_per_ohm_m_s": {"300 K": [0.054, 0.52, 4.1, 25], "600 K": [0.042, 0.4, 3.6, 24], "900 K": [0.15, 0.35, 3.1, 23]}, "conductivity_over_relaxation_time_by_axis_1e18_per_ohm_m_s": {"best conducting": {"300 K": [0.13, 1.2, 9.3, 55], "600 K": [0.094, 0.91, 8.0, 53], "900 K": [0.23, 0.76, 6.9, 49]}, "second": {"300 K": [0.021, 0.2, 1.8, 11], "600 K": [0.019, 0.17, 1.6, 12], "900 K": [0.12, 0.17, 1.5, 12]}, "third": {"300 K": [0.014, 0.14, 1.3, 7.4], "600 K": [0.013, 0.12, 1.1, 7.0], "900 K": [0.093, 0.11, 0.94, 6.4]}}, "undoped_seebeck_coefficient_microvolt_per_K": {"300 K": -537, "600 K": -304, "900 K": -221}, "undoped_seebeck_coefficient_with_scattering_by_density_of_states_microvolt_per_K": {"300 K": -892, "600 K": -466, "900 K": -316}, "undoped_seebeck_coefficient_by_axis_microvolt_per_K": {"best conducting": {"300 K": -215, "600 K": -140, "900 K": -110}, "second": {"300 K": -800, "600 K": -434, "900 K": -311}, "third": {"300 K": -830, "600 K": -441, "900 K": -310}}, "undoped_conductivity_over_relaxation_time_1e18_per_ohm_m_s": {"300 K": 3.5e-05, "600 K": 0.018, "900 K": 0.19}, "undoped_conductivity_over_relaxation_time_by_axis_1e18_per_ohm_m_s": {"best conducting": {"300 K": 4.8e-05, "600 K": 0.025, "900 K": 0.25}, "second": {"300 K": 3.1e-05, "600 K": 0.017, "900 K": 0.18}, "third": {"300 K": 2.5e-05, "600 K": 0.013, "900 K": 0.14}}, "undoped_carriers_of_each_sign_per_cm3": {"300 K": 140000000000000.0, "600 K": 8.1e+16, "900 K": 9.5e+17}, "fermi_level_below_the_valence_band_top_eV": {"300 K": [-0.07, -0.01, 0.09, 0.3], "600 K": [-0.21, -0.09, 0.05, 0.3], "900 K": [-0.34, -0.19, 0.0, 0.28]}, "conductivity_mass_in_electron_masses": {"300 K": [0.53, 0.55, 0.68, 1.1], "600 K": [0.7, 0.71, 0.79, 1.2], "900 K": [0.85, 0.85, 0.91, 1.2]}, "seebeck_mass_in_electron_masses": {"300 K": [0.7, 0.72, 0.83, 1.0], "600 K": [0.85, 0.86, 0.93, 1.1], "900 K": [0.95, 0.96, 0.99, 1.1]}, "highest_power_factor_over_relaxation_time_1e10_W_per_m_K2_s": {"300 K": 4.7, "600 K": 14, "900 K": 23}, "doping_at_that_power_factor_per_cm3": {"300 K": 7e+19, "600 K": 2e+20, "900 K": 4e+20}, "seebeck_coefficient_at_that_power_factor_microvolt_per_K": {"300 K": 128, "600 K": 133, "900 K": 148}, "gap_of_these_bands_eV": 0.53}, "ground_state": {"method": "r²SCAN", "program": "dft", "energy_above_hull_meV_per_atom": 57, "magnetic_order": "none"}, "notes_on_the_results": {"notes": ["The bands are r²SCAN's, corrected by a fit to HSE06's own levels at 57 k-points. Near the edges the fit misses a point that is left out of it by about 13 meV, on average.", "The bands have a gap of 0.53 eV, against a gap of 0.03 eV in r²SCAN with spin–orbit coupling.", "Within 0.3 eV of their top, the valence bands have maxima at Γ (one valley).", "If the real crystal has a gap, even HSE06 may leave it too narrow or closed, since the structure was relaxed without one, which can move the bonds that set it.", "The undoped crystal's own electrons and holes change the coefficient by 10 μV/K or more up to 10¹⁸ per cm³ at 600 K and up to 10¹⁹ at 900 K, and the second set's often at heavier doping and lower temperature too. Those values, of which some even have their sign reversed, hang on the gap, and on giving electrons and holes the same relaxation time.", "The remaining notes are on the crystal's structure and ground state.", "Another structure of this formula, one from the Materials Project in space group I-42m, lies 48 meV per atom below the crystal."]}, "run_times": {"this_property": ["r²SCAN+SOC single point with band energies, 5 runs (8 atoms, 252 k-points): from 35 s (bands at 15 k-points) to 70 s (bands at 100 k-points) on 16 vCPUs (AMD EPYC), summing to 4.4 min.", "Gaussian-process model of a hybrid's correction to the bands, 4 runs: 1 to 2 s each on 4 vCPUs (AMD EPYC), summing to 5 s.", "HSE06+SOC single point with band energies, 4 runs (8 atoms, 45 k-points, light settings): from 2.0 min (bands at 9 k-points) to 2.3 min (bands at 12 k-points) on 16 vCPUs (AMD EPYC), summing to 8.7 min.", "BoltzTraP2, band interpolation and Boltzmann transport (8 atoms, 8 bands, 297 irreducible k-points): 14 s on 4 vCPUs (AMD EPYC).", "BoltzTraP2, band interpolation and search for valleys (8 atoms, 8 bands, 297 irreducible k-points): 14 s on 4 vCPUs (AMD EPYC).", "Together these used 3.5 vCPU-hours."]}}